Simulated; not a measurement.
{"formula": "Eu", "space_group": "Im-3m", "property": "relaxed structure and ground state", "method": {"name": "rev-vdW-DF2", "program": "VASP 6.6.1", "in_general": "The crystal is relaxed with density functional theory in VASP, a plane-wave PAW code, using rev-vdW-DF2, a nonlocal van der Waals functional, with spin. DFT starts from a learned potential's guess (PET-MAD or PET-OMat) where that lies near the starting structure, and from the starting structure too where the guess goes far. A few collinear magnetic orders are tried wherever a moment survives, and the relaxation keeps the starting symmetry unless such an order lowers it. All this is at 0 K, for perfectly ordered crystals, without zero-point energy, spin–orbit coupling or a Hubbard U. VASP gives the energies, forces and stresses, and our own optimiser moves the atoms and the cell, with the stress corrected for the finite cutoff."}, "notes": ["Eu's 4f electrons are in the valence. Functionals often place such levels poorly, and we haven't tested rev-vdW-DF2 on them."], "caution": "Some of these results are doubtful; see the notes after them.", "structure": {"cell": {"a": 4.275}, "sites": [["Eu", "2a", 0, 0, 0]], "relaxed_in": "rev-vdW-DF2", "starting_structure": "a measured one from the Crystallography Open Database", "before_relaxation": {"space_group": "Im-3m", "cell": {"a": 4.551}, "sites": [["Eu", "2a", 0, 0, 0]]}}, "values": {"volume_Å3_per_atom": 39.06, "density_g_per_cm3": 6.46, "formation_energy_eV_per_atom": 0.0, "band_gap_eV": 0.0, "magnetic_order": "antiferromagnetic", "net_spin_moment_μB_per_formula_unit": 0.0, "largest_atomic_spin_moment_μB": 7.03}, "measured": ["Measured at 5 K: a = 4.551 Å (Wyckoff, Crystal Structures, volume 1, 1963; COD 9008534). The relaxed volume is 17.1% smaller."], "notes_on_the_results": {"notes": ["Relaxed Eu: space group Im-3m, 1 atom in the primitive cell, 39.06 Å³ per atom, 6.46 g/cm³", "Neighbours: Eu has 14 Eu (8 at 3.70 and 6 at 4.27 Å).", "Formation energy: 0.000 eV per atom, from bcc Eu (space group Im-3m, antiferromagnetic in rev-vdW-DF2).", "Magnetism: antiferromagnetic, with no net moment. Spins are opposed in 1/4 of the Eu–Eu pairs at 3.70 Å and in 1/3 at 4.27 Å. The spins form (110) layers 3.0 Å apart, two up and two down. The moments within atomic spheres, whose radii are about 0.4 of each atom's shortest bond and so grow with it, are Eu ±7.03 μB.", "This is the lowest state found from six collinear starts. On the structure relaxed from parallel spins, rougher runs with fewer k-points give the states these energies in meV per Eu, by the share of Eu–Eu pairs that are opposed: this order (1/4 at 3.71 Å and 1/3 at 4.28 Å), −13.5; parallel, 0; half at 3.71 Å and 2/3 at 4.28 Å, +10.9; half at 3.71 Å and all at 4.28 Å, +22; all at 3.71 Å and none at 4.28 Å, +46. With each relaxed and with the full k-points, this state lies 14.3 meV per Eu below parallel spins. The list leaves out further states, from +23 up.", "By our own fit to the orders' energies, the couplings compete. So a non-collinear order, which this search leaves out, may be lower.", "This order strains the crystal by up to 1.0% and shifts atoms by up to 0.02 Å, which is averaged out in the structure above.", "Band gap (rev-vdW-DF2): none, so it is a metal. The density of states at the Fermi level, averaged over about 0.1 eV, is 1.19 per eV per atom."], "on_the_method": {"caveats": ["By our own fit to the orders' energies, the couplings compete. So a non-collinear order, which this search leaves out, may be lower."]}}, "run_times": {"this_calculation": ["The learned potential PET-OMat, first guess at the structure, which DFT may not use (1 atom): 11 s on 4 vCPUs (AMD EPYC).", "VASP, rev-vdW-DF2 single point, 10 runs (spin-polarised, light settings): from 16 s (1 atom, 5×5×5 k-mesh) to 3.2 min (4 atoms, 432 k-points) on 16 vCPUs, summing to 13 min.", "The learned potential PET-OMat, finite-difference Hessian to precondition DFT's relaxation, 6 runs: from 8 s to 9 s (both of those: 2 atoms) on 4 vCPUs (AMD EPYC), summing to 53 s.", "VASP, rev-vdW-DF2 relaxation, 7 runs (spin-polarised): from 2.5 min (1 atom, 11×11×11 k-mesh, 4 steps) to 23 min (4 atoms, 1,024 k-points, 5 steps) on 16 vCPUs, summing to 55 min.", "VASP, rev-vdW-DF2 single point with band energies (4 atoms, 1,024 k-points, bands at 146 k-points, spin-polarised): 9.6 min on 16 vCPUs (AMD EPYC).", "Together these used 21 vCPU-hours."]}}